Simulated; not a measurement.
{"property": "capture of carriers at a defect's level", "host": "β-Si₃N₄", "formula": "Si3N4", "space_group": "P6_3/m", "defect": "Al on a site of Si next to C on a site of N", "symbol": "Al_Si–C_N", "level": "(0/-1)", "lies_on": "site 1 of N's 2 kinds (3 Si at a mean 1.73 Å in the crystal)", "series": ["Capture at the levels of Al_Si–C_N in β-Si₃N₄", "Capture at the (0/-1) level of Al_Si in β-Si₃N₄, alone and with a neighbouring defect", "Capture at the (0/-1) level of C_N in β-Si₃N₄, alone and with a neighbouring defect"], "method": "Every value is calculated by DFT, and not measured, in our plane-wave PAW DFT code. Each is under its method's name: the screened hybrid HSE06; DD-r²SCAN, which is r²SCAN with a share of 1/ε∞ = 0.248 of unscreened exact exchange; the middle-range hybrid HISS; or plain r²SCAN, whose gap is too narrow. The cell has 168 sites, on r²SCAN's lattice, with one mean-value k-point and smooth cutoffs centred on 480 eV (HSE06 and HISS) and 510 eV (DD-r²SCAN and r²SCAN). Each charge's start came from a search of many sites, shapes and spins in r²SCAN and HSE06, on an earlier build. HSE06 relaxed those starts. To find two states that a downhill path joins, one charge's structure is then given the other charge and relaxed. Each method relaxed both states at those spins, and followed each along the line through the minima, with closed shells kept unpolarised. Lower electronic states were searched for at both minima's structures, and not at the other points. The points take a looser SCF tolerance than the default, which moved a test's energy by under 0.2 meV. Where the carrier leaves its orbital on the defect, the difference of the two curves is extended as a straight line. Levels have Kumagai and Oba's correction (Phys. Rev. B 89, 195205), and count from that method's own band edges. The ions beyond the cell are added, as a second vibration that a point charge displaces, to the relaxation energies, Huang–Rhys factors, light, barriers and cross-sections. Cross-sections follow Alkauskas, Yan and Van de Walle (Phys. Rev. B 90, 075202), on each method's anharmonic curves. All take HSE06's electron–phonon coupling with the bands within 26 meV of the edge, uncorrected for the cell's charge, and a point charge's Sommerfeld factor at HSE06's harmonic mean mass. That analysis is by our own code. There is no spin–orbit coupling, dispersion term, vibrational entropy or narrowing of the gap by vibrations.", "lab_check": {"result": "This kind missed most of the marks that were set before it was compared with measurements. Only its levels passed. The figures are HSE06's, mostly for Si, Ge and GaN, and no gate oxide or silicon nitride was checked.", "levels": "Passed in HSE06 and DD-r²SCAN, and missed in the other two. 55 of 57 were found, and missed by 0.13 eV on average (10% of the gap), and by up to 0.67. DD-r²SCAN's missed by 0.13, HISS's by 0.18 and r²SCAN's by 0.28. Differences within a host missed by 0.14 eV, which is 90% of their mean size, though those over 0.2 eV had the right sign in 93% of pairs. The only three in oxides (Ga₂O₃ and ZnO) were all about 0.4 eV too shallow (34 to 71% of their depth). HSE06's gaps of GaN and AlN are 8% too narrow, and the other hybrids' 5 to 16% too wide. Oxides' gaps may be further off.", "relaxation_energies": "Missed. 20 were too large by 0.17 eV on average (53% of the measured mean), as an offset and not a factor, and the other hybrids' were larger still. In GaN about 0.07 eV of that comes from how the measured ones are defined. Changes within a host were good to 28%, and those over 0.1 eV had the right sign in 96% of pairs. Ten phonon energies were 37% too low, largely as they leave out the ions beyond the cell.", "light": "Missed. All 16 energies were too low, by 0.45 eV on average (17%; DD-r²SCAN's missed by 12% and HISS's by 11%) and by up to 1.3 in ZnO, though changes over 0.2 eV within a host all had the right sign. Ten widths in GaN were within 11% on average, but their order was unreliable.", "cross_sections": "Missed badly. 30 of 44 got a value. The 16 that release under three times their relaxation energy were off by a median factor of 10, and by up to 10⁵. The other 14 were off by a median factor of about 6,000, and by up to 10¹⁰ or more, nearly all too low, as were all 7 at attractive centres.", "barriers": "Missed. The cross-sections' own had a value for only 11, which missed by 0.02 eV on average, or as much as their size. Of the 16 classical barriers on the curves, 8 were under 0.1 eV, and the rest were 0.12 to 2.3 eV. So a high barrier or a small cross-section here doesn't show that the real capture is slow."}, "known_error": "A random sample, of 69 levels of 25 defects, was repeated in HSE06 in a cell about twice as large, at one k-point. In gaps over 2 eV the levels moved by 0.3% of the gap on average, the relaxation energies by 1.5% of their mean and the barriers by 5% of theirs. In narrower gaps those were 1.3%, 7% and 27%, the last mostly in a few cases. Cross-sections typically moved under twofold, but at worst by over 10⁵ (in Ge). By the later, fuller set of those repeats, about one in nine distances between the minima, and one in seven Huang–Rhys factors, moved by 10% or more. Searching 26 crossings in all coordinates changed their barriers by about 20% of their mean, and lowered 5 by over 0.1 eV. In a small cell, VASP's HSE06 repeated 172 sums of the two relaxation energies to 0.3% of their mean in the wider gaps, and to 0.5% in the narrower. In one more it ended in another electronic state, and was 55% higher. A barrier that rests on an extended curve is rough. Searching 61 defects again, with three times the random moves, found a lower state at 7 of their 183 stable charges (4%).", "definitions": "Q is the mass-weighted distance along the straight line from the higher charge's minimum (x = 0) to the lower's (x = 1). A charge's relaxation energy is its energy at the other's structure above its own minimum. Its phonon energy is from the cell's curvature along Q about that minimum, and its Huang–Rhys factor counts the phonons in its relaxation. A barrier on the curves is the least classical energy at which the two states meet, with the carrier at its band's edge. Tunnelling or a crossing off the line can make a real activation energy far lower, and a repulsive centre's field adds to it. Marcus's is (released − λ)²/4λ, for the mean relaxation energy λ, where the two are within twofold. A capture is inverted if it releases more than the final charge's relaxation energy. Light's energies are vertical ones, between the level and that band's edge. They're given where they lie in the gap and both charges keep the carrier on the defect, and don't show that it glows. A width is at half height, for a Gaussian. It takes one vibration along the line for all those in the cell, and so is narrower than they would give wherever soft and stiff ones both take part. A cross-section is for direct capture by many phonons alone, into one final structure, and is the coefficient over √(3kT/m), with the density-of-states mass. It leaves out capture through excited or hydrogen-like states, other vibrations, Auger capture and light, so a real one can be far larger. The carrier is taken to be in its band, though many oxides trap holes by themselves. A host's atom between the sites, with an empty site beside it, has sometimes just swung aside by about 1 Å, with its bonds whole. A small v is a vacancy.", "notes_with_values_in_HSE06_unless_they_name_another_method": ["Some of these results are doubtful; see the notes after them."], "band_gap_eV": {"HSE06": 5.77, "DD-r²SCAN": 6.95, "HISS": 6.62, "r²SCAN": 4.99}, "level_above_valence_band_eV": {"HSE06": 1.94, "DD-r²SCAN": 2.18, "HISS": 2.23, "r²SCAN": 1.12}, "distance_between_the_minima_u½Å": {"HSE06": 3.57, "DD-r²SCAN": 3.49, "HISS": 3.56, "r²SCAN": 3.44}, "longest_move_of_an_atom_Å": {"HSE06": 0.68, "DD-r²SCAN": 0.66, "HISS": 0.68, "r²SCAN": 0.65}, "part_of_each_relaxation_energy_from_ions_beyond_the_cell_eV": 0.21, "states": [{"charge": 0, "net_spin_μB": 0, "structure_in_HSE06": "One C lies 0.69 Å from a 3-fold site of N, with 1 N at 1.67 Å, 2 Si at 1.87 Å and 1 Al at 1.99 Å. One Al lies on a 4-fold site of Si, with 3 N at 1.82 to 1.83 Å and 1 C at 1.99 Å. Those two atoms are 1.99 Å apart.", "relaxation_energy_eV": {"HSE06": 1.3, "DD-r²SCAN": 1.21, "HISS": 1.32, "r²SCAN": 0.91}, "phonon_energy_meV": {"HSE06": 74, "DD-r²SCAN": 68, "HISS": 75, "r²SCAN": 63}, "Huang_Rhys_factor": {"HSE06": 16.0, "DD-r²SCAN": 16.0, "HISS": 16.0, "r²SCAN": 13.0}}, {"charge": -1, "net_spin_μB": 1, "structure_in_HSE06": "One C lies on a 3-fold site of N, with 2 Si at 1.77 Å and 1 Al at 1.90 Å. One Al lies on a 4-fold site of Si, with 3 N at 1.83 Å and 1 C at 1.90 Å. Those two atoms are 1.90 Å apart.", "relaxation_energy_eV": {"HSE06": 3.37, "DD-r²SCAN": 3.65, "HISS": 3.85, "r²SCAN": 3.29}, "phonon_energy_meV": {"HSE06": 43, "DD-r²SCAN": 45, "HISS": 46, "r²SCAN": 43}, "Huang_Rhys_factor": {"HSE06": 76.0, "DD-r²SCAN": 78.0, "HISS": 81.0, "r²SCAN": 73.0}}], "electron_capture": {"reaction": "Al_Si–C_N(0) + e⁻ → Al_Si–C_N(-1)", "centre": "neutral", "energy_released_eV": {"HSE06": 3.83, "DD-r²SCAN": 4.77, "HISS": 4.4, "r²SCAN": 3.87}, "barrier_rests_on_an_extended_curve_in": "r²SCAN", "barrier_on_the_curves_eV": {"HSE06": 0.06, "HISS": 0.08, "r²SCAN": 0.05}, "emitted_light_eV": {"HSE06": 0.46, "DD-r²SCAN": 1.11, "HISS": 0.55, "r²SCAN": 0.58}, "its_width_at_0_K_eV": {"DD-r²SCAN": 0.83}, "absorbed_light_that_frees_the_carrier_eV": {"HSE06": 5.12, "DD-r²SCAN": 5.98, "HISS": 5.72, "r²SCAN": 4.78}, "doubts_on_the_cross_section": "With the coupling at Al_Si–C_N(0) instead, HSE06 gives 4.6e-16 cm².", "direct_multiphonon_cross_section_at_300_K_cm²": {"HSE06": 3.7e-14, "DD-r²SCAN": 6e-16, "HISS": 2.6e-14, "r²SCAN": 2.8e-14}, "its_range_among_the_hybrids_in_decades": 1.8, "in_HSE06": {"coupling_eV_per_u½Å": 0.078, "coupling_taken_at": "Al_Si–C_N(-1)", "Sommerfeld_factor_at_300_K": 1.0, "coefficient_at_300_K_cm³_per_s": 5.1e-07, "cross_section_cm²": {"150 K": 5e-14, "450 K": 3.3e-14}, "its_activation_energy_near_300_K_eV": -0.01}}, "hole_capture": {"reaction": "Al_Si–C_N(-1) + h⁺ → Al_Si–C_N(0)", "centre": "attractive", "energy_released_eV": {"HSE06": 1.94, "DD-r²SCAN": 2.18, "HISS": 2.23, "r²SCAN": 1.12}, "barrier_on_the_curves_eV": {"HSE06": "not found, as the level stops moving", "DD-r²SCAN": "not found, as the level stops moving", "HISS": "not found, as the level stops moving", "r²SCAN": 0.04}, "emitted_light_eV": {"HSE06": 0.64, "DD-r²SCAN": 0.97, "HISS": 0.91, "r²SCAN": 0.2}, "absorbed_light_that_frees_the_carrier_eV": {"HSE06": 5.31, "DD-r²SCAN": 5.84, "HISS": 6.07, "r²SCAN": 4.41}, "doubts_on_the_cross_section": "An attractive centre often captures much faster through its hydrogen-like states. A value over 4.2e-14 cm² passes what s-wave scattering allows at 300 K, so it only shows that the capture is very fast.", "direct_multiphonon_cross_section_at_300_K_cm²": {"r²SCAN": 1.4e-13}, "in_HSE06": {"coupling_eV_per_u½Å": 0.02, "coupling_taken_at": "Al_Si–C_N(0)", "Sommerfeld_factor_at_300_K": 21.0}}, "agreement_between_methods": {"the_level_lies": {"in the gap's lower half": "HSE06, DD-r²SCAN, HISS and r²SCAN"}, "the_electron's_capture_is": {"inverted": "HSE06, DD-r²SCAN, HISS and r²SCAN"}, "the_hole's_capture_is": {"inverted": "HSE06, DD-r²SCAN, HISS and r²SCAN"}, "range_of_λ_among_the_hybrids_as_percent_of_its_mean": 10}, "atoms_in_HSE06": {"orbital_that_takes_the_carrier": "By Löwdin's projections at x = 0.5 and one k-point, which can make like atoms differ, it has 57% on C1 (mostly p) and 20% on N1 (mostly p), and 1% on the half of the atoms that is furthest from the defect.", "bonds_and_near_distances_that_change_most_Å_from_0_to_-1": ["N1–C1 1.665 → 2.866", "Si4–N1 1.914 → 1.753", "Si5–N1 1.877 → 1.737", "Si3–N1 1.871 → 1.736", "Si2–C1 1.869 → 1.773", "Si1–C1 1.865 → 1.774"], "columns": "atom | place at x = 0, in Å from the defect's middle | move to x = 1, in Å | moments at x = 0 and 1, in μB | Bader charges likewise", "nearest_atoms": ["C1 | 0.75 -0.57 0.32 | 0.00 0.00 -0.68 | 0.00 0.57 | -1.85 -2.30", "Al1 | -0.75 0.57 -0.32 | -0.01 0.01 -0.03 | 0.00 0.04 | 2.48 2.48", "N1 | 0.71 -0.54 1.99 | -0.02 0.02 0.52 | 0.00 0.05 | -1.96 -2.37", "N2 | -0.81 1.60 1.17 | 0.07 -0.05 0.02 | 0.00 0.01 | -2.40 -2.41", "N3 | -2.19 -0.54 -0.37 | -0.02 0.02 0.01 | 0.00 0.00 | -2.41 -2.41", "N4 | -0.70 1.52 -1.88 | -0.05 0.03 -0.03 | 0.00 0.01 | -2.40 -2.41", "Si1 | 0.50 -2.32 -0.27 | 0.00 0.00 -0.09 | 0.00 0.07 | 3.12 3.13", "Si2 | 2.35 0.20 -0.27 | 0.01 0.00 -0.09 | 0.00 0.07 | 3.11 3.13", "N5 | 3.29 -0.20 1.12 | -0.11 -0.06 -0.01 | 0.00 0.01 | -2.40 -2.39", "Si3 | 0.48 -2.33 2.48 | 0.00 0.09 0.04 | 0.00 0.01 | 3.16 3.19", "Si4 | -0.76 0.58 2.48 | 0.06 -0.04 0.07 | 0.00 0.01 | 3.15 3.19", "Si5 | 2.37 0.20 2.49 | -0.08 -0.03 0.04 | 0.00 0.01 | 3.16 3.19", "N6 | 0.68 -0.51 -3.16 | 0.01 0.00 -0.06 | 0.00 0.05 | -2.39 -2.37"]}, "curves_in_HSE06": {"columns": "x | Q in u½Å | the cell's energy in eV above its own minimum, of Al_Si–C_N(0) | of Al_Si–C_N(-1). Brackets mark a point that the curve leaves out, as one charge's electrons are changing their state there or before it, and a dash one that wasn't obtained.", "points": ["-0.38 | -1.36 | 2.690 | (6.609)", "-0.31 | -1.11 | 1.460 | (5.361)", "-0.23 | -0.80 | 0.614 | 4.447", "-0.19 | -0.68 | 0.400 | 4.186", "0.00 | 0.00 | 0.000 | 3.165", "0.17 | 0.60 | 0.131 | 2.239", "0.33 | 1.19 | 0.369 | 1.382", "0.50 | 1.79 | 0.602 | 0.744", "0.67 | 2.38 | 0.794 | 0.320", "0.83 | 2.98 | 0.948 | 0.078", "1.00 | 3.57 | 1.089 | 0.000", "1.22 | 4.37 | 1.317 | 0.136", "1.47 | 5.24 | 1.707 | 0.601", "1.71 | 6.12 | 2.312 | 1.408", "1.96 | 7.01 | 3.199 | 2.611"]}, "host_crystal": {"primitive_cell_Å": ["0.0000 0.0000 -2.9061", "3.8027 -6.5865 0.0000", "-7.6055 0.0000 0.0000"], "supercell_matrix": [[0, 2, 1], [0, 1, -1], [-4, -1, 0]], "nearest_image_Å": 13.2, "means_over_directions_in_r²SCAN": {"optical_permittivity": 4.02, "static_permittivity": 7.75, "mean_longitudinal_optical_phonon_meV": 130}, "masses_of_one_band_and_valley_in_HSE06": {"electron": {"density_of_states": 0.71, "harmonic_mean": 0.47}, "hole": {"density_of_states": 1.0, "harmonic_mean": 0.96}}}, "notes_on_the_results": {"notes_with_values_in_HSE06_unless_they_name_another_method": ["In the search for starts this pair at -1 lay above its separated parts at every Fermi level, so there it isn't bound, and would last only while they can't move.", "In HSE06, DD-r²SCAN and HISS the level stops moving along the line before it reaches the valence band. An excited state, which an extended curve may follow, or other motions could still take it there, so this doesn't show that holes are captured slowly.", "In HSE06, DD-r²SCAN, HISS and r²SCAN an atom moves by over 0.6 Å, so one straight vibration describes the change only roughly."]}, "run_times": ["HSE06 relaxation and search for lower electronic states in our DFT code, 3 runs (168 atoms): 19 to 23 s each on one H100.", "HSE06 in our DFT code: both charges' relaxations, the points of both curves, and the searches for lower electronic states (168 atoms): 157 s on one H100.", "HSE06 relaxation of the perfect supercell, and band edges in the primitive cell, in our DFT code (168 atoms): 27 s on one H200.", "HSE06 electron–phonon couplings with the band edges in our DFT code (168 atoms): 109 s on one H100.", "DD-r²SCAN in our DFT code: both charges' relaxations, the points of both curves, and the searches for lower electronic states (168 atoms): 205 s on one H100.", "DD-r²SCAN relaxation of the perfect supercell, and band edges in the primitive cell, in our DFT code (168 atoms): 17 s on one H200.", "HISS in our DFT code: both charges' relaxations, the points of both curves, and the searches for lower electronic states (168 atoms): 206 s on one H100.", "HISS relaxation of the perfect supercell, and band edges in the primitive cell, in our DFT code (168 atoms): 37 s on one H200.", "r²SCAN in our DFT code: both charges' relaxations, the points of both curves, and the searches for lower electronic states (168 atoms): 882 s on 32 vCPUs (Intel Xeon Platinum 8488C).", "r²SCAN relaxation of the perfect supercell, and band edges in the primitive cell, in our DFT code (168 atoms): 12 s on 32 vCPUs (AMD EPYC)."]}